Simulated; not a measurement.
{"material": "NbSi₂ on diamond(001)", "family": "contacts to diamond", "design": {"semiconductor": "diamond", "face": "(001)", "contact": "NbSi2", "termination": null}, "name": "NbSi₂ on diamond(001)", "semiconductor": "diamond", "semiconductor_face": "(001)", "contact": "NbSi2", "contact_structure": "CrSi₂ type", "contact_space_group": "P6_222", "spin": "none, so any magnetic order is left out", "terminating_element": null, "segregated_element": null, "method": "Periodic cells of alternating semiconductor and contact, each with two interfaces and its own orientation of the contact, which takes the strain. The learned potential PET-MAD chose each cell's endings and arrangement. Our DFT code then relaxed all but the semiconductor's middle in r²SCAN (PAW, 480 eV). A barrier joins r²SCAN's Fermi level to the bulk's HSE06 band edges through the electrostatic potential in that middle, with spin–orbit coupling in the valence edge. It and the interface energy are means of the cell's two interfaces. The interface energy is against the bulk semiconductor and the strained contact, whose strain energy is the learned potential's, at the chemical potentials given, which are in the middle of any range that is left free, and against the pure element for any added atoms. That with no reservoir has each cell at the potentials that favour it least, of those that the two crystals allow. A relaxation has settled once its forces are under 0.12 eV/Å and the next step promises under 0.03 eV, or once they are under 0.35 eV/Å and two steps have gained under 0.03 eV.", "check_against_measurements": {"summary": "This method failed its comparison with measurements on such contacts. Against published hole barriers of 38 contacts on bare or terminated diamond, it was 0.62 eV off (root mean square), and 0.31 eV too high on average. The difference between two contacts or terminations was 0.66 eV off, which ties with the 0.67 eV of predicting none. Compounds and interface energies are unchecked. That comparison came before terminated faces were made to keep their order, and a rerun of most of those cases was no better. The calculated gap is 5.30 eV, against a measured 5.47 (as quoted by Baumann and Nemanich, Journal of Applied Physics 83, 2072, 1998). So these values are this method's, and aren't known to be a real contact's.", "properties": {}}, "notes": ["with one cell, the barrier is that of the arrangement found, and another search could give a different one", "every interface is clean and at 0 K; the search lets the outer 3 to 4 Å of each crystal mix, which for a reactive metal can take up most or all of the contact, as that may be only 11 Å thick", "the search is short and can miss the lowest arrangement, and the barriers have no image lowering or band bending", "the k-mesh is shifted to leave out the zone's centre, so states at a band's very edge aren't sampled; a negative barrier means that the Fermi level lies in the band, and its size is rough", "VASP supplied the band edges' small steps from the k-mesh to the true extrema, and the spin–orbit shift"], "electron_barrier_eV": 4.42, "hole_barrier_eV": 0.88, "hse06_band_gap_eV": 5.3, "interface_energy_J_per_m2": 4.36, "interface_energy_with_no_reservoir_J_per_m2": 4.44, "values_are": "means over the cells", "cells_without_a_result": 0, "barrier_standard_error_eV": 0.14, "barrier_standard_error_is": "from the 0.14 eV by which such a contact's cells usually scatter", "chemical_potentials_against_the_elements_eV": {"C": 0.0, "Nb": -0.8, "Si": -0.4}, "cells": [{"contact_face": "(10-11)", "contact_strains_percent": [5.0, -2.9], "area_angstrom2": 38.0, "formula": "C104Nb12Si25", "electron_barrier_eV": 4.42, "hole_barrier_eV": 0.88, "interface_energy_J_per_m2": 4.36, "rough_electron_barriers_at_the_semiconductors_upper_and_lower_faces_from_the_field_in_its_middle_eV": [4.33, 4.5], "k_mesh": [6, 4, 1], "largest_force_eV_per_angstrom": 0.276, "relaxation_settled": true, "thickest_mixed_layer_angstrom": 0.0, "contact_atoms": 37, "contact_atoms_over_3.6_angstrom_from_the_semiconductors": 24, "structure_from_the_learned_potential": {"lattice_angstrom": [[-5.035, 0.0, 0.0], [-2.518, -7.553, 0.0], [0.796, 1.59, 30.423]], "species": ["Si", "Nb", "Si", "Nb", "Nb", "Si", "Si", "Si", "C", "C", "C", "C", "C", "C", "C", "C", "C", "C", "C", "C", "C", "C", "C", "C", "C", "C", "C", "C", "C", "C", "C", "C", "C", "C", "C", "C", "C", "C", "C", "C", "C", "C", "C", "C", "C", "C", "C", "C", "C", "C", "C", "C", "C", "C", "C", "C", "C", "C", "C", "C", "C", "C", "C", "C", "C", "C", "C", "C", "C", "C", "C", "C", "C", "C", "C", "C", "C", "C", "C", "C", "C", "C", "C", "C", "C", "C", "C", "C", "C", "C", "C", "C", "C", "C", "C", "C", "C", "C", "C", "C", "C", "C", "C", "C", "C", "C", "C", "C", "C", "C", "C", "C", "Si", "Si", "Si", "Si", "Nb", "Nb", "Nb", "Si", "Si", "Si", "Si", "Si", "Si", "Nb", "Nb", "Nb", "Si", "Si", "Si", "Si", "Si", "Si", "Nb", "Nb", "Nb", "Si", "Si", "Si", "Si"], "cartesian_positions_angstrom": [[-6.003, -6.557, -10.364], [-4.867, -1.154, -9.983], [-4.943, -3.732, -9.831], [-3.48, -5.826, -9.362], [-2.413, -3.117, -8.881], [-2.263, -0.522, -8.85], [-5.381, -4.738, -7.506], [-4.643, -0.325, -7.47], [-2.335, -4.964, -7.223], [-2.717, -0.059, -7.084], [-2.508, -2.469, -7.018], [-2.491, -6.262, -6.353], [-5.059, -6.324, -6.302], [-2.513, -3.745, -6.255], [-2.536, -1.272, -6.189], [-5.044, -3.38, -6.18], [-5.026, -1.646, -6.155], [-3.778, -6.288, -5.44], [-6.29, -6.288, -5.375], [-3.785, -3.739, -5.353], [-1.246, -1.298, -5.326], [-1.26, -3.712, -5.321], [-3.786, -1.327, -5.278], [-3.784, -5.033, -4.489], [-1.238, -0.003, -4.484], [-6.285, -5.026, -4.467], [-3.794, -0.006, -4.456], [-1.291, -2.51, -4.406], [-3.749, -2.538, -4.401], [-5.036, -5.036, -3.561], [-5.036, -2.518, -3.561], [-2.518, -5.036, -3.561], [-2.518, -2.518, -3.561], [-2.518, 0.0, -3.561], [0.0, 0.0, -3.561], [-5.036, -3.777, -2.67], [-5.036, -1.259, -2.67], [-2.518, -3.777, -2.67], [-2.518, -1.259, -2.67], [-5.036, -6.294, -2.67], [-2.518, -6.294, -2.67], [-3.777, -6.294, -1.78], [-3.777, -3.777, -1.78], [-6.294, -6.294, -1.78], [-6.294, -3.777, -1.78], [-1.259, -1.259, -1.78], [-3.777, -1.259, -1.78], [-3.777, -5.036, -0.89], [-3.777, -2.518, -0.89], [-6.294, -5.036, -0.89], [-1.259, -2.518, -0.89], [-1.259, 0.0, -0.89], [-3.777, 0.0, -0.89], [-2.518, -7.553, 0.0], [-2.518, -5.036, 0.0], [-5.036, -7.553, 0.0], [-5.036, -5.036, 0.0], [-5.036, -2.518, 0.0], [-2.518, -2.518, 0.0], [-2.518, -6.294, 0.89], [-2.518, -3.777, 0.89], [-5.036, -6.294, 0.89], [-5.036, -3.777, 0.89], [-5.036, -1.259, 0.89], [-2.518, -1.259, 0.89], [-3.777, -1.259, 1.78], [-6.294, -6.294, 1.78], [-1.259, -1.259, 1.78], [-3.777, -6.294, 1.78], [-3.777, -3.777, 1.78], [-1.259, -3.777, 1.78], [-6.294, -7.553, 2.67], [-6.294, -5.036, 2.67], [-3.777, -7.553, 2.67], [-3.777, -5.036, 2.67], [-3.777, -2.518, 2.67], [-1.259, -2.518, 2.67], [-2.518, -2.518, 3.561], [-5.036, -7.553, 3.561], [-5.036, -2.518, 3.561], [-2.518, -7.553, 3.561], [-2.518, -5.036, 3.561], [-5.036, -5.036, 3.561], [-2.515, -3.78, 4.442], [-5.042, -3.778, 4.44], [-2.518, -6.294, 4.446], [-5.046, -6.295, 4.447], [-2.516, -1.257, 4.442], [-5.038, -1.254, 4.458], [-3.782, -6.302, 5.314], [-1.266, -3.785, 5.338], [-3.779, -3.77, 5.324], [-3.764, -1.248, 5.327], [-6.301, -6.283, 5.364], [-1.268, -1.265, 5.362], [-3.784, -5.072, 6.166], [-3.756, -2.467, 6.199], [-3.784, -7.538, 6.231], [-6.317, -4.994, 6.238], [-3.767, -0.008, 6.247], [-1.262, -2.57, 6.254], [-5.031, -5.002, 7.091], [-4.982, -2.502, 7.112], [-2.55, -2.601, 7.14], [-2.573, -5.056, 7.148], [-5.03, -0.008, 7.148], [-5.037, -7.486, 7.167], [-4.627, -3.76, 7.891], [-5.137, -6.215, 7.952], [-2.984, -3.806, 7.975], [-2.468, -6.297, 7.982], [-5.157, -1.283, 8.001], [-2.032, -1.322, 8.466], [-3.86, -6.462, 9.242], [-5.332, -3.852, 9.601], [-4.263, -1.122, 9.71], [-6.418, -6.134, 10.031], [-2.703, -3.2, 10.413], [-1.499, -0.302, 11.234], [-4.055, -5.262, 11.255], [-5.237, -2.459, 11.603], [-6.474, -4.639, 12.276], [-6.472, -7.176, 12.353], [-2.756, -1.754, 12.927], [-4.104, -6.466, 13.493], [-4.034, -3.883, 13.461], [-5.274, -1.042, 14.082], [-6.545, -5.728, 14.646], [-1.586, -3.174, 14.667], [-2.756, -0.354, 15.197], [-3.959, -2.492, 15.822], [-3.951, -4.977, 15.838], [-2.744, -7.128, 16.452], [-1.589, -4.305, 16.95], [-1.507, -1.75, 16.973], [-5.279, -6.425, 17.57], [-4.016, -3.583, 18.2], [-4.11, -1.018, 18.202], [-2.736, -5.736, 18.674], [-1.458, -0.346, 19.256], [-1.417, -2.924, 19.282]]}, "structure_relaxed_in_r2scan": {"lattice_angstrom": [[-5.035, 0.0, 0.0], [-2.518, -7.553, 0.0], [0.65, 1.652, 30.378]], "species": ["Si", "Nb", "Si", "Nb", "Nb", "Si", "Si", "Si", "C", "C", "C", "C", "C", "C", "C", "C", "C", "C", "C", "C", "C", "C", "C", "C", "C", "C", "C", "C", "C", "C", "C", "C", "C", "C", "C", "C", "C", "C", "C", "C", "C", "C", "C", "C", "C", "C", "C", "C", "C", "C", "C", "C", "C", "C", "C", "C", "C", "C", "C", "C", "C", "C", "C", "C", "C", "C", "C", "C", "C", "C", "C", "C", "C", "C", "C", "C", "C", "C", "C", "C", "C", "C", "C", "C", "C", "C", "C", "C", "C", "C", "C", "C", "C", "C", "C", "C", "C", "C", "C", "C", "C", "C", "C", "C", "C", "C", "C", "C", "C", "C", "C", "C", "Si", "Si", "Si", "Si", "Nb", "Nb", "Nb", "Si", "Si", "Si", "Si", "Si", "Si", "Nb", "Nb", "Nb", "Si", "Si", "Si", "Si", "Si", "Si", "Nb", "Nb", "Nb", "Si", "Si", "Si", "Si"], "cartesian_positions_angstrom": [[-5.881, -6.7, -10.355], [-4.731, -1.262, -9.924], [-4.874, -3.845, -9.778], [-3.378, -5.944, -9.248], [-2.354, -3.24, -8.83], [-2.186, -0.648, -8.803], [-5.371, -4.752, -7.504], [-4.625, -0.312, -7.452], [-2.358, -4.99, -7.194], [-2.706, -0.07, -7.076], [-2.495, -2.467, -7.03], [-2.495, -6.27, -6.324], [-5.067, -6.319, -6.298], [-2.524, -3.738, -6.258], [-2.532, -1.284, -6.187], [-5.043, -3.391, -6.177], [-5.032, -1.652, -6.159], [-3.779, -6.284, -5.437], [-6.299, -6.288, -5.364], [-3.786, -3.747, -5.354], [-1.25, -1.293, -5.324], [-1.257, -3.72, -5.322], [-3.787, -1.332, -5.287], [-3.789, -5.037, -4.488], [-1.24, 0.005, -4.485], [-6.288, -5.027, -4.465], [-3.79, -0.014, -4.46], [-1.289, -2.51, -4.412], [-3.748, -2.541, -4.406], [-5.036, -5.036, -3.561], [-5.036, -2.518, -3.561], [-2.518, -5.036, -3.561], [-2.518, -2.518, -3.561], [-2.518, 0.0, -3.561], [0.0, 0.0, -3.561], [-5.036, -3.777, -2.67], [-5.036, -1.259, -2.67], [-2.518, -3.777, -2.67], [-2.518, -1.259, -2.67], [-5.036, -6.294, -2.67], [-2.518, -6.294, -2.67], [-3.777, -6.294, -1.78], [-3.777, -3.777, -1.78], [-6.294, -6.294, -1.78], [-6.294, -3.777, -1.78], [-1.259, -1.259, -1.78], [-3.777, -1.259, -1.78], [-3.777, -5.036, -0.89], [-3.777, -2.518, -0.89], [-6.294, -5.036, -0.89], [-1.259, -2.518, -0.89], [-1.259, 0.0, -0.89], [-3.777, 0.0, -0.89], [-2.518, -7.553, 0.0], [-2.518, -5.036, 0.0], [-5.036, -7.553, 0.0], [-5.036, -5.036, 0.0], [-5.036, -2.518, 0.0], [-2.518, -2.518, 0.0], [-2.518, -6.294, 0.89], [-2.518, -3.777, 0.89], [-5.036, -6.294, 0.89], [-5.036, -3.777, 0.89], [-5.036, -1.259, 0.89], [-2.518, -1.259, 0.89], [-3.777, -1.259, 1.78], [-6.294, -6.294, 1.78], [-1.259, -1.259, 1.78], [-3.777, -6.294, 1.78], [-3.777, -3.777, 1.78], [-1.259, -3.777, 1.78], [-6.294, -7.553, 2.67], [-6.294, -5.036, 2.67], [-3.777, -7.553, 2.67], [-3.777, -5.036, 2.67], [-3.777, -2.518, 2.67], [-1.259, -2.518, 2.67], [-2.518, -2.518, 3.561], [-5.036, -7.553, 3.561], [-5.036, -2.518, 3.561], [-2.518, -7.553, 3.561], [-2.518, -5.036, 3.561], [-5.036, -5.036, 3.561], [-2.513, -3.772, 4.44], [-5.026, -3.776, 4.449], [-2.513, -6.297, 4.449], [-5.036, -6.296, 4.451], [-2.508, -1.257, 4.449], [-5.031, -1.258, 4.46], [-3.772, -6.304, 5.327], [-1.259, -3.77, 5.332], [-3.759, -3.771, 5.33], [-3.756, -1.249, 5.337], [-6.297, -6.288, 5.362], [-1.263, -1.267, 5.368], [-3.772, -5.067, 6.184], [-3.738, -2.47, 6.217], [-3.775, -7.543, 6.245], [-6.308, -4.987, 6.237], [-3.756, -0.013, 6.25], [-1.235, -2.567, 6.266], [-5.021, -4.997, 7.089], [-4.96, -2.515, 7.12], [-2.522, -2.613, 7.158], [-2.562, -5.05, 7.154], [-5.015, -0.011, 7.151], [-5.039, -7.469, 7.167], [-4.618, -3.77, 7.902], [-5.136, -6.193, 7.942], [-2.966, -3.816, 7.987], [-2.465, -6.305, 7.974], [-5.125, -1.288, 8.009], [-1.994, -1.289, 8.443], [-3.877, -6.442, 9.229], [-5.32, -3.872, 9.633], [-4.292, -1.105, 9.796], [-6.483, -6.105, 10.041], [-2.706, -3.233, 10.47], [-1.703, -0.403, 11.114], [-4.135, -5.302, 11.276], [-5.317, -2.483, 11.622], [-6.542, -4.649, 12.287], [-6.529, -7.175, 12.366], [-2.826, -1.761, 12.973], [-4.178, -6.512, 13.474], [-4.095, -3.915, 13.468], [-5.335, -1.069, 14.074], [-6.586, -5.757, 14.647], [-1.643, -3.209, 14.672], [-2.803, -0.388, 15.201], [-4.005, -2.514, 15.828], [-3.997, -5.02, 15.837], [-2.785, -7.164, 16.445], [-1.632, -4.355, 16.959], [-1.544, -1.792, 16.964], [-5.304, -6.479, 17.58], [-4.049, -3.622, 18.216], [-4.168, -1.061, 18.171], [-2.788, -5.811, 18.681], [-1.473, -0.433, 19.255], [-1.482, -2.974, 19.279]]}}], "notes_on_the_results": {"notes": ["the search could add or remove atoms at the chemical potentials given, as if from a reservoir, and the interface energy includes what that gained; had the two crystals been their only source, with pure elements left over, the same cells would give 4.44 J/m², or less if those elements reacted in turn"]}, "run_times": ["structure search with the learned potential PET-MAD (141 atoms): 986 s on 16 vCPUs (AMD EPYC).", "r²SCAN relaxation in our DFT code (141 atoms): 131 s on 16 vCPUs (AMD EPYC).", "r²SCAN single point in our DFT code (141 atoms): 176 s on 16 vCPUs (AMD EPYC)."]}